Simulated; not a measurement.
{"material": "Cu on H-terminated diamond(110)", "family": "contacts to diamond", "design": {"semiconductor": "diamond", "face": "(110)", "contact": "Cu", "termination": "H"}, "name": "Cu on H-terminated diamond(110)", "semiconductor": "diamond", "semiconductor_face": "(110)", "contact": "Cu", "contact_structure": "fcc", "contact_space_group": "Fm-3m", "spin": "none, so any magnetic order is left out", "terminating_element": "H", "segregated_element": null, "method": "Periodic cells of alternating semiconductor and contact, each with two interfaces and its own orientation of the contact, which takes the strain. The learned potential PET-MAD chose each cell's endings and arrangement. Our DFT code then relaxed all but the semiconductor's middle in r²SCAN (PAW, 480 eV). A barrier joins r²SCAN's Fermi level to the bulk's HSE06 band edges through the electrostatic potential in that middle, with spin–orbit coupling in the valence edge. It and the interface energy are means of the cell's two interfaces. The interface energy is against the bulk semiconductor and the strained contact, whose strain energy is the learned potential's, at the chemical potentials given, which are in the middle of any range that is left free, and against the pure element for any added atoms. That with no reservoir has each cell at the potentials that favour it least, of those that the two crystals allow. A relaxation has settled once its forces are under 0.12 eV/Å and the next step promises under 0.03 eV, or once they are under 0.35 eV/Å and two steps have gained under 0.03 eV.", "check_against_measurements": {"summary": "This method failed its comparison with measurements on such contacts. Against published hole barriers of 38 contacts on bare or terminated diamond, it was 0.62 eV off (root mean square), and 0.31 eV too high on average. The difference between two contacts or terminations was 0.66 eV off, which ties with the 0.67 eV of predicting none. Compounds and interface energies are unchecked. That comparison came before terminated faces were made to keep their order, and a rerun of most of those cases was no better. The calculated gap is 5.30 eV, against a measured 5.47 (as quoted by Baumann and Nemanich, Journal of Applied Physics 83, 2072, 1998). So these values are this method's, and aren't known to be a real contact's.", "properties": {}}, "notes": ["every interface is clean and at 0 K; the search lets the outer 3 to 4 Å of each crystal mix, which for a reactive metal can take up most or all of the contact, as that may be only 11 Å thick", "the search is short and can miss the lowest arrangement, and the barriers have no image lowering or band bending", "the k-mesh is shifted to leave out the zone's centre, so states at a band's very edge aren't sampled; a negative barrier means that the Fermi level lies in the band, and its size is rough", "VASP supplied the band edges' small steps from the k-mesh to the true extrema, and the spin–orbit shift", "each face has one terminating atom for each of its outer atoms, and the search favoured arrangements that keep that layer on it under the contact"], "caution": "Some of these results are doubtful; see the notes after them.", "electron_barrier_eV": 4.89, "hole_barrier_eV": 0.41, "hse06_band_gap_eV": 5.3, "interface_energy_J_per_m2": 0.78, "interface_energy_with_no_reservoir_J_per_m2": 0.78, "values_are": "means over the cells", "cells_without_a_result": 0, "barrier_standard_error_eV": 0.08, "barrier_standard_error_is": "from the 0.14 eV by which such a contact's cells usually scatter", "chemical_potentials_against_the_elements_eV": {"C": 0.0, "Cu": 0.0}, "cells": [{"contact_face": "(110)", "contact_strains_percent": [-0.4, -0.4], "area_angstrom2": 26.9, "formula": "C96H12Cu30", "electron_barrier_eV": 4.88, "hole_barrier_eV": 0.41, "interface_energy_J_per_m2": 0.81, "k_mesh": [6, 4, 1], "largest_force_eV_per_angstrom": 0.163, "relaxation_settled": true, "thickest_mixed_layer_angstrom": 0.0, "contact_atoms": 30, "contact_atoms_over_3.6_angstrom_from_the_semiconductors": 24, "structure_from_the_learned_potential": {"lattice_angstrom": [[2.518, 3.561, 0.0], [-5.035, 3.561, 0.0], [1.211, -1.828, 36.77]], "species": ["Cu", "Cu", "Cu", "Cu", "Cu", "Cu", "Cu", "Cu", "Cu", "H", "H", "H", "H", "H", "H", "C", "C", "C", "C", "C", "C", "C", "C", "C", "C", "C", "C", "C", "C", "C", "C", "C", "C", "C", "C", "C", "C", "C", "C", "C", "C", "C", "C", "C", "C", "C", "C", "C", "C", "C", "C", "C", "C", "C", "C", "C", "C", "C", "C", "C", "C", "C", "C", "C", "C", "C", "C", "C", "C", "C", "C", "C", "C", "C", "C", "C", "C", "C", "C", "C", "C", "C", "C", "C", "C", "C", "C", "C", "C", "C", "C", "C", "C", "C", "C", "C", "C", "C", "C", "C", "C", "C", "C", "C", "C", "C", "C", "C", "C", "C", "C", "H", "H", "H", "H", "H", "H", "Cu", "Cu", "Cu", "Cu", "Cu", "Cu", "Cu", "Cu", "Cu", "Cu", "Cu", "Cu", "Cu", "Cu", "Cu", "Cu", "Cu", "Cu", "Cu", "Cu", "Cu"], "cartesian_positions_angstrom": [[-2.514, 3.15, -15.235], [-2.514, 6.71, -15.235], [0.003, 3.15, -15.235], [-1.261, 4.933, -13.92], [-1.261, 1.372, -13.92], [-3.779, 4.933, -13.92], [-2.522, 3.156, -12.775], [-2.522, 6.716, -12.775], [-0.004, 3.156, -12.775], [-3.778, 4.773, -10.334], [-2.521, 3.245, -10.33], [-1.259, 1.217, -10.33], [0.002, 3.243, -10.328], [-1.262, 4.773, -10.331], [-2.52, 6.801, -10.328], [1.26, 1.794, -9.407], [-1.259, 1.802, -9.405], [-2.519, 2.649, -9.404], [0.003, 2.647, -9.402], [-2.52, 6.208, -9.4], [-1.26, 5.36, -9.408], [-1.262, 4.447, -8.18], [-0.002, 3.564, -8.178], [1.256, 4.45, -8.18], [-3.78, 4.447, -8.175], [2.514, 3.565, -8.177], [-2.521, 3.564, -8.18], [-1.261, 5.341, -6.922], [-1.261, 1.779, -6.919], [-2.52, 2.669, -6.922], [-2.519, 6.231, -6.919], [1.258, 1.782, -6.919], [-0.002, 2.668, -6.919], [-3.778, 4.449, -5.663], [2.516, 3.56, -5.66], [-1.26, 4.452, -5.664], [-0.001, 3.562, -5.662], [-2.518, 3.56, -5.664], [1.258, 4.452, -5.66], [1.261, 1.778, -4.405], [-1.258, 5.339, -4.403], [-2.516, 6.23, -4.402], [0.004, 2.671, -4.404], [-1.257, 1.783, -4.402], [-2.518, 2.672, -4.404], [-2.518, 3.561, -3.147], [-1.259, 4.451, -3.147], [-2.518, 7.121, -3.147], [-3.777, 4.451, -3.147], [0.0, 3.561, -3.147], [-1.259, 0.89, -3.147], [-1.259, 5.341, -1.888], [-2.518, 2.67, -1.888], [-3.777, 5.341, -1.888], [-2.518, 6.231, -1.888], [-1.259, 1.78, -1.888], [0.0, 2.67, -1.888], [-2.518, 3.561, -0.629], [-1.259, 4.451, -0.629], [-2.518, 7.121, -0.629], [-3.777, 4.451, -0.629], [0.0, 3.561, -0.629], [1.259, 4.451, -0.629], [-1.259, 5.341, 0.629], [-2.518, 2.67, 0.629], [-3.777, 5.341, 0.629], [-2.518, 6.231, 0.629], [-1.259, 1.78, 0.629], [0.0, 2.67, 0.629], [-2.518, 3.561, 1.888], [-1.259, 4.451, 1.888], [-2.518, 7.121, 1.888], [-3.777, 4.451, 1.888], [0.0, 3.561, 1.888], [1.259, 4.451, 1.888], [-1.259, 5.341, 3.147], [-2.518, 2.67, 3.147], [-3.777, 5.341, 3.147], [-2.518, 6.231, 3.147], [-1.259, 1.78, 3.147], [0.0, 2.67, 3.147], [-1.255, 4.451, 4.401], [-2.513, 3.563, 4.399], [0.004, 3.561, 4.406], [1.262, 4.453, 4.401], [0.002, 0.0, 4.401], [-3.774, 4.452, 4.406], [-1.254, 1.782, 5.659], [-2.513, 2.673, 5.659], [-1.255, 5.345, 5.658], [-2.518, 6.231, 5.659], [0.003, 2.675, 5.666], [1.258, 1.783, 5.661], [-1.259, 0.89, 6.916], [-0.003, 3.565, 6.924], [0.001, 0.002, 6.915], [-1.261, 4.455, 6.918], [-2.518, 3.564, 6.917], [-3.778, 4.454, 6.919], [-1.261, 1.783, 8.177], [-0.004, 2.669, 8.18], [-2.519, 2.67, 8.178], [1.256, 1.786, 8.179], [-2.52, 6.232, 8.175], [-1.262, 5.348, 8.177], [-0.001, 3.585, 9.406], [0.005, 0.026, 9.402], [1.259, 4.43, 9.404], [-3.773, 4.436, 9.406], [-2.516, 3.586, 9.403], [-1.258, 4.438, 9.406], [-1.254, 1.459, 10.327], [0.003, 2.99, 10.333], [-1.248, 5.027, 10.328], [-2.511, 6.552, 10.329], [-3.771, 5.021, 10.331], [-2.516, 2.987, 10.327], [-0.027, 3.096, 12.762], [-2.545, 3.096, 12.762], [-2.545, 6.657, 12.762], [-3.806, 4.878, 13.908], [-1.288, 4.878, 13.908], [-1.288, 1.318, 13.908], [-0.032, 3.1, 15.223], [-2.55, 6.661, 15.223], [-2.55, 3.1, 15.223], [-1.293, 4.881, 16.477], [-1.293, 1.32, 16.477], [-3.811, 4.881, 16.477], [-2.555, 3.101, 17.746], [-0.037, 3.101, 17.746], [-2.555, 6.661, 17.746], [-1.299, 4.881, 19.012], [-1.299, 1.32, 19.012], [-3.817, 4.881, 19.012], [-2.56, 3.101, 20.281], [-0.042, 3.101, 20.281], [-2.56, 6.662, 20.281]]}, "structure_relaxed_in_r2scan": {"lattice_angstrom": [[2.518, 3.561, 0.0], [-5.035, 3.561, 0.0], [1.217, -1.843, 36.793]], "species": ["Cu", "Cu", "Cu", "Cu", "Cu", "Cu", "Cu", "Cu", "Cu", "H", "H", "H", "H", "H", "H", "C", "C", "C", "C", "C", "C", "C", "C", "C", "C", "C", "C", "C", "C", "C", "C", "C", "C", "C", "C", "C", "C", "C", "C", "C", "C", "C", "C", "C", "C", "C", "C", "C", "C", "C", "C", "C", "C", "C", "C", "C", "C", "C", "C", "C", "C", "C", "C", "C", "C", "C", "C", "C", "C", "C", "C", "C", "C", "C", "C", "C", "C", "C", "C", "C", "C", "C", "C", "C", "C", "C", "C", "C", "C", "C", "C", "C", "C", "C", "C", "C", "C", "C", "C", "C", "C", "C", "C", "C", "C", "C", "C", "C", "C", "C", "C", "H", "H", "H", "H", "H", "H", "Cu", "Cu", "Cu", "Cu", "Cu", "Cu", "Cu", "Cu", "Cu", "Cu", "Cu", "Cu", "Cu", "Cu", "Cu", "Cu", "Cu", "Cu", "Cu", "Cu", "Cu"], "cartesian_positions_angstrom": [[-2.516, 3.171, -15.227], [-2.516, 6.732, -15.227], [0.002, 3.171, -15.227], [-1.257, 4.953, -13.912], [-1.257, 1.392, -13.912], [-3.775, 4.953, -13.912], [-2.516, 3.174, -12.756], [-2.516, 6.735, -12.756], [0.002, 3.174, -12.756], [-3.776, 4.764, -10.338], [-2.518, 3.23, -10.345], [-1.26, 1.204, -10.342], [-0.002, 3.23, -10.346], [-1.261, 4.767, -10.337], [-2.522, 6.794, -10.348], [1.258, 1.793, -9.418], [-1.26, 1.792, -9.42], [-2.518, 2.643, -9.413], [-0.002, 2.644, -9.414], [-2.52, 6.206, -9.416], [-1.261, 5.355, -9.415], [-1.26, 4.444, -8.184], [-0.0, 3.562, -8.189], [1.258, 4.446, -8.186], [-3.778, 4.443, -8.186], [2.515, 3.562, -8.189], [-2.518, 3.561, -8.187], [-1.262, 5.337, -6.923], [-1.261, 1.776, -6.923], [-2.52, 2.667, -6.925], [-2.521, 6.228, -6.927], [1.256, 1.776, -6.924], [-0.002, 2.667, -6.928], [-3.777, 4.448, -5.663], [2.516, 3.559, -5.668], [-1.261, 4.445, -5.664], [-0.002, 3.554, -5.666], [-2.52, 3.555, -5.664], [1.255, 4.447, -5.664], [1.258, 1.779, -4.405], [-1.262, 5.337, -4.406], [-2.519, 6.231, -4.407], [-0.003, 2.668, -4.403], [-1.26, 1.777, -4.406], [-2.52, 2.666, -4.403], [-2.518, 3.561, -3.147], [-1.259, 4.451, -3.147], [-2.518, 7.121, -3.147], [-3.777, 4.451, -3.147], [0.0, 3.561, -3.147], [-1.259, 0.89, -3.147], [-1.259, 5.341, -1.888], [-2.518, 2.67, -1.888], [-3.777, 5.341, -1.888], [-2.518, 6.231, -1.888], [-1.259, 1.78, -1.888], [0.0, 2.67, -1.888], [-2.518, 3.561, -0.629], [-1.259, 4.451, -0.629], [-2.518, 7.121, -0.629], [-3.777, 4.451, -0.629], [0.0, 3.561, -0.629], [1.259, 4.451, -0.629], [-1.259, 5.341, 0.629], [-2.518, 2.67, 0.629], [-3.777, 5.341, 0.629], [-2.518, 6.231, 0.629], [-1.259, 1.78, 0.629], [0.0, 2.67, 0.629], [-2.518, 3.561, 1.888], [-1.259, 4.451, 1.888], [-2.518, 7.121, 1.888], [-3.777, 4.451, 1.888], [0.0, 3.561, 1.888], [1.259, 4.451, 1.888], [-1.259, 5.341, 3.147], [-2.518, 2.67, 3.147], [-3.777, 5.341, 3.147], [-2.518, 6.231, 3.147], [-1.259, 1.78, 3.147], [0.0, 2.67, 3.147], [-1.26, 4.453, 4.404], [-2.517, 3.56, 4.405], [-0.002, 3.562, 4.405], [1.257, 4.452, 4.403], [-0.001, 0.001, 4.405], [-3.777, 4.45, 4.403], [-1.259, 1.78, 5.663], [-2.518, 2.67, 5.665], [-1.26, 5.342, 5.664], [-2.521, 6.23, 5.663], [-0.002, 2.672, 5.664], [1.256, 1.781, 5.66], [-1.259, 0.891, 6.923], [-0.001, 3.562, 6.923], [-0.001, 0.0, 6.921], [-1.262, 4.45, 6.923], [-2.522, 3.563, 6.922], [-3.78, 4.454, 6.922], [-1.26, 1.786, 8.183], [-0.002, 2.671, 8.186], [-2.52, 2.67, 8.185], [1.257, 1.786, 8.185], [-2.519, 6.23, 8.184], [-1.26, 5.346, 8.183], [-0.0, 3.587, 9.412], [-0.0, 0.025, 9.411], [1.258, 4.437, 9.414], [-3.779, 4.439, 9.417], [-2.521, 3.588, 9.41], [-1.261, 4.437, 9.414], [-1.26, 1.464, 10.336], [0.003, 2.996, 10.341], [-1.264, 5.026, 10.335], [-2.516, 6.554, 10.34], [-3.784, 5.028, 10.337], [-2.52, 2.996, 10.34], [-0.034, 3.1, 12.74], [-2.552, 3.1, 12.74], [-2.552, 6.66, 12.74], [-3.812, 4.882, 13.896], [-1.294, 4.882, 13.896], [-1.294, 1.322, 13.896], [-0.036, 3.104, 15.21], [-2.554, 6.665, 15.21], [-2.554, 3.104, 15.21], [-1.296, 4.886, 16.46], [-1.296, 1.326, 16.46], [-3.814, 4.886, 16.46], [-2.556, 3.107, 17.751], [-0.038, 3.107, 17.751], [-2.556, 6.668, 17.751], [-1.298, 4.888, 19.026], [-1.298, 1.328, 19.026], [-3.816, 4.888, 19.026], [-2.558, 3.108, 20.317], [-0.04, 3.108, 20.317], [-2.558, 6.669, 20.317]]}}, {"contact_face": "(110)", "contact_strains_percent": [-0.4, -0.4], "area_angstrom2": 26.9, "formula": "C96H12Cu30", "electron_barrier_eV": 4.89, "hole_barrier_eV": 0.41, "interface_energy_J_per_m2": 0.81, "k_mesh": [6, 4, 1], "largest_force_eV_per_angstrom": 0.301, "relaxation_settled": true, "thickest_mixed_layer_angstrom": 0.0, "contact_atoms": 30, "contact_atoms_over_3.6_angstrom_from_the_semiconductors": 24, "structure_from_the_learned_potential": {"lattice_angstrom": [[2.518, 3.561, 0.0], [-5.035, 3.561, 0.0], [1.093, -1.899, 36.782]], "species": ["Cu", "Cu", "Cu", "Cu", "Cu", "Cu", "Cu", "Cu", "Cu", "H", "H", "H", "H", "H", "H", "C", "C", "C", "C", "C", "C", "C", "C", "C", "C", "C", "C", "C", "C", "C", "C", "C", "C", "C", "C", "C", "C", "C", "C", "C", "C", "C", "C", "C", "C", "C", "C", "C", "C", "C", "C", "C", "C", "C", "C", "C", "C", "C", "C", "C", "C", "C", "C", "C", "C", "C", "C", "C", "C", "C", "C", "C", "C", "C", "C", "C", "C", "C", "C", "C", "C", "C", "C", "C", "C", "C", "C", "C", "C", "C", "C", "C", "C", "C", "C", "C", "C", "C", "C", "C", "C", "C", "C", "C", "C", "C", "C", "C", "C", "C", "C", "H", "H", "H", "H", "H", "H", "Cu", "Cu", "Cu", "Cu", "Cu", "Cu", "Cu", "Cu", "Cu", "Cu", "Cu", "Cu", "Cu", "Cu", "Cu", "Cu", "Cu", "Cu", "Cu", "Cu", "Cu"], "cartesian_positions_angstrom": [[-4.121, 4.391, -15.229], [-0.765, 5.577, -15.221], [0.075, 3.201, -15.224], [-1.188, 1.422, -13.909], [-2.862, 6.172, -13.908], [-2.026, 3.796, -13.902], [-4.123, 4.395, -12.772], [-0.766, 5.576, -12.758], [0.071, 3.205, -12.763], [-1.25, 1.208, -10.329], [0.015, 3.246, -10.332], [-1.249, 4.765, -10.331], [-2.509, 3.241, -10.325], [-2.511, 6.796, -10.333], [-3.763, 4.771, -10.331], [-1.25, 5.352, -9.404], [-2.504, 6.208, -9.41], [-2.511, 2.644, -9.407], [0.011, 2.651, -9.404], [-1.249, 1.799, -9.407], [1.27, 1.804, -9.405], [-2.51, 3.558, -8.179], [-1.251, 4.438, -8.175], [-1.244, 0.881, -8.183], [-3.766, 4.445, -8.182], [-5.023, 3.558, -8.181], [0.013, 3.565, -8.177], [-1.25, 1.776, -6.924], [0.004, 2.672, -6.918], [-2.51, 6.23, -6.919], [-1.253, 5.334, -6.919], [-2.512, 2.663, -6.92], [-3.772, 5.341, -6.921], [-1.256, 4.448, -5.659], [-5.026, 3.559, -5.662], [-2.512, 3.553, -5.664], [0.005, 3.56, -5.661], [1.267, 4.449, -5.664], [-3.767, 4.451, -5.663], [-1.261, 5.339, -4.404], [-2.517, 6.233, -4.406], [-1.254, 1.779, -4.405], [-2.517, 2.665, -4.403], [0.004, 2.67, -4.404], [1.261, 1.779, -4.405], [-2.518, 3.561, -3.147], [-1.259, 4.451, -3.147], [-2.518, 7.121, -3.147], [-3.777, 4.451, -3.147], [0.0, 3.561, -3.147], [-1.259, 0.89, -3.147], [-1.259, 5.341, -1.888], [-2.518, 2.67, -1.888], [-3.777, 5.341, -1.888], [-2.518, 6.231, -1.888], [-1.259, 1.78, -1.888], [0.0, 2.67, -1.888], [-2.518, 3.561, -0.629], [-1.259, 4.451, -0.629], [-2.518, 7.121, -0.629], [-3.777, 4.451, -0.629], [0.0, 3.561, -0.629], [1.259, 4.451, -0.629], [-1.259, 5.341, 0.629], [-2.518, 2.67, 0.629], [-3.777, 5.341, 0.629], [-2.518, 6.231, 0.629], [-1.259, 1.78, 0.629], [0.0, 2.67, 0.629], [-2.518, 3.561, 1.888], [-1.259, 4.451, 1.888], [-2.518, 7.121, 1.888], [-3.777, 4.451, 1.888], [0.0, 3.561, 1.888], [1.259, 4.451, 1.888], [-1.259, 5.341, 3.147], [-2.518, 2.67, 3.147], [-3.777, 5.341, 3.147], [-2.518, 6.231, 3.147], [-1.259, 1.78, 3.147], [0.0, 2.67, 3.147], [-3.774, 4.453, 4.405], [1.262, 4.453, 4.404], [-1.259, 4.449, 4.403], [0.003, 3.564, 4.401], [-2.517, 3.559, 4.406], [-5.032, 3.562, 4.406], [-1.257, 5.338, 5.66], [-2.512, 6.235, 5.664], [-1.253, 1.78, 5.661], [-3.772, 5.344, 5.662], [0.003, 2.675, 5.659], [-2.515, 2.668, 5.661], [-1.258, 4.449, 6.916], [-5.031, 3.562, 6.922], [0.003, 3.561, 6.919], [-2.516, 3.556, 6.921], [-3.773, 4.452, 6.916], [-1.254, 0.892, 6.92], [-1.254, 5.339, 8.18], [-2.511, 2.661, 8.18], [-3.768, 5.342, 8.178], [-1.248, 1.786, 8.18], [-2.511, 6.228, 8.183], [0.01, 2.669, 8.18], [1.266, 4.434, 9.408], [-2.516, 3.573, 9.41], [0.007, 0.024, 9.409], [-1.257, 4.424, 9.409], [-3.768, 4.434, 9.411], [0.01, 3.581, 9.41], [-1.252, 1.47, 10.331], [-2.515, 2.979, 10.33], [-1.257, 5.015, 10.334], [0.008, 2.99, 10.332], [-3.769, 5.02, 10.336], [-2.512, 6.546, 10.333], [-2.606, 6.642, 12.783], [-1.768, 4.271, 12.78], [-0.929, 1.893, 12.795], [-3.027, 2.489, 13.924], [0.329, 3.674, 13.929], [-3.864, 4.862, 13.931], [-2.608, 6.646, 15.245], [-1.767, 4.27, 15.243], [-0.929, 1.896, 15.251], [-3.865, 4.865, 16.499], [0.33, 3.677, 16.5], [-3.028, 2.49, 16.496], [-0.93, 1.897, 17.771], [-1.768, 4.271, 17.767], [-2.608, 6.645, 17.768], [-3.028, 2.491, 19.033], [-3.867, 4.864, 19.035], [0.329, 3.678, 19.037], [-2.61, 6.644, 20.304], [-0.929, 1.898, 20.308], [-1.768, 4.272, 20.303]]}, "structure_relaxed_in_r2scan": {"lattice_angstrom": [[2.518, 3.561, 0.0], [-5.035, 3.561, 0.0], [1.091, -1.898, 36.809]], "species": ["Cu", "Cu", "Cu", "Cu", "Cu", "Cu", "Cu", "Cu", "Cu", "H", "H", "H", "H", "H", "H", "C", "C", "C", "C", "C", "C", "C", "C", "C", "C", "C", "C", "C", "C", "C", "C", "C", "C", "C", "C", "C", "C", "C", "C", "C", "C", "C", "C", "C", "C", "C", "C", "C", "C", "C", "C", "C", "C", "C", "C", "C", "C", "C", "C", "C", "C", "C", "C", "C", "C", "C", "C", "C", "C", "C", "C", "C", "C", "C", "C", "C", "C", "C", "C", "C", "C", "C", "C", "C", "C", "C", "C", "C", "C", "C", "C", "C", "C", "C", "C", "C", "C", "C", "C", "C", "C", "C", "C", "C", "C", "C", "C", "C", "C", "C", "C", "H", "H", "H", "H", "H", "H", "Cu", "Cu", "Cu", "Cu", "Cu", "Cu", "Cu", "Cu", "Cu", "Cu", "Cu", "Cu", "Cu", "Cu", "Cu", "Cu", "Cu", "Cu", "Cu", "Cu", "Cu"], "cartesian_positions_angstrom": [[-4.121, 4.388, -15.224], [-0.764, 5.574, -15.225], [0.075, 3.2, -15.223], [-1.183, 1.421, -13.909], [-2.862, 6.169, -13.909], [-2.024, 3.793, -13.91], [-4.12, 4.388, -12.756], [-0.765, 5.573, -12.76], [0.075, 3.203, -12.755], [-1.269, 1.211, -10.34], [-0.005, 3.252, -10.334], [-1.27, 4.765, -10.338], [-2.523, 3.249, -10.339], [-2.528, 6.805, -10.339], [-3.781, 4.774, -10.343], [-1.267, 5.362, -9.416], [-2.526, 6.215, -9.416], [-2.526, 2.657, -9.417], [-0.006, 2.65, -9.41], [-1.269, 1.8, -9.418], [1.253, 1.801, -9.414], [-2.523, 3.564, -8.184], [-1.265, 4.448, -8.186], [-1.267, 0.887, -8.189], [-3.779, 4.45, -8.187], [-5.04, 3.568, -8.188], [-0.007, 3.565, -8.184], [-1.263, 1.78, -6.928], [-0.005, 2.668, -6.928], [-2.525, 6.235, -6.927], [-1.266, 5.344, -6.927], [-2.522, 2.67, -6.923], [-3.783, 5.342, -6.925], [-1.259, 4.452, -5.67], [-5.039, 3.56, -5.666], [-2.52, 3.561, -5.666], [-0.003, 3.559, -5.674], [1.256, 4.452, -5.67], [-3.781, 4.451, -5.669], [-1.26, 5.337, -4.407], [-2.52, 6.231, -4.408], [-1.259, 1.776, -4.407], [-2.518, 2.672, -4.406], [-0.003, 2.675, -4.411], [1.254, 1.777, -4.407], [-2.518, 3.561, -3.147], [-1.259, 4.451, -3.147], [-2.518, 7.121, -3.147], [-3.777, 4.451, -3.147], [0.0, 3.561, -3.147], [-1.259, 0.89, -3.147], [-1.259, 5.341, -1.888], [-2.518, 2.67, -1.888], [-3.777, 5.341, -1.888], [-2.518, 6.231, -1.888], [-1.259, 1.78, -1.888], [0.0, 2.67, -1.888], [-2.518, 3.561, -0.629], [-1.259, 4.451, -0.629], [-2.518, 7.121, -0.629], [-3.777, 4.451, -0.629], [0.0, 3.561, -0.629], [1.259, 4.451, -0.629], [-1.259, 5.341, 0.629], [-2.518, 2.67, 0.629], [-3.777, 5.341, 0.629], [-2.518, 6.231, 0.629], [-1.259, 1.78, 0.629], [0.0, 2.67, 0.629], [-2.518, 3.561, 1.888], [-1.259, 4.451, 1.888], [-2.518, 7.121, 1.888], [-3.777, 4.451, 1.888], [0.0, 3.561, 1.888], [1.259, 4.451, 1.888], [-1.259, 5.341, 3.147], [-2.518, 2.67, 3.147], [-3.777, 5.341, 3.147], [-2.518, 6.231, 3.147], [-1.259, 1.78, 3.147], [0.0, 2.67, 3.147], [-3.779, 4.449, 4.404], [1.259, 4.452, 4.406], [-1.259, 4.45, 4.404], [0.001, 3.558, 4.405], [-2.518, 3.558, 4.406], [-5.037, 3.556, 4.406], [-1.26, 5.341, 5.663], [-2.524, 6.229, 5.665], [-1.26, 1.78, 5.663], [-3.783, 5.339, 5.664], [-0.005, 2.671, 5.662], [-2.517, 2.669, 5.663], [-1.264, 4.449, 6.92], [-5.044, 3.56, 6.92], [-0.005, 3.558, 6.918], [-2.523, 3.557, 6.922], [-3.784, 4.448, 6.922], [-1.266, 0.892, 6.921], [-1.265, 5.343, 8.181], [-2.524, 2.666, 8.183], [-3.783, 5.344, 8.183], [-1.265, 1.786, 8.182], [-2.523, 6.228, 8.182], [-0.007, 2.669, 8.179], [1.252, 4.432, 9.41], [-2.531, 3.578, 9.412], [-0.01, 0.02, 9.411], [-1.271, 4.429, 9.411], [-3.786, 4.434, 9.416], [-0.006, 3.579, 9.41], [-1.263, 1.464, 10.336], [-2.534, 2.988, 10.336], [-1.273, 5.02, 10.336], [0.003, 2.998, 10.338], [-3.786, 5.023, 10.339], [-2.53, 6.548, 10.339], [-2.61, 6.639, 12.761], [-1.769, 4.269, 12.765], [-0.932, 1.894, 12.762], [-3.029, 2.489, 13.915], [0.328, 3.674, 13.915], [-3.87, 4.861, 13.914], [-2.61, 6.643, 15.228], [-1.771, 4.269, 15.23], [-0.932, 1.895, 15.23], [-3.869, 4.863, 16.478], [0.327, 3.676, 16.478], [-3.03, 2.489, 16.478], [-0.932, 1.896, 17.769], [-1.771, 4.27, 17.769], [-2.61, 6.644, 17.769], [-3.03, 2.49, 19.043], [-3.869, 4.863, 19.044], [0.327, 3.676, 19.043], [-2.611, 6.644, 20.334], [-0.932, 1.896, 20.334], [-1.771, 4.27, 20.334]]}}, {"contact_face": "(100)", "contact_strains_percent": [-0.4, -6.1], "area_angstrom2": 35.9, "formula": "C112H16Cu42", "electron_barrier_eV": 4.89, "hole_barrier_eV": 0.41, "interface_energy_J_per_m2": 0.72, "k_mesh": [6, 4, 1], "largest_force_eV_per_angstrom": 0.109, "relaxation_settled": true, "thickest_mixed_layer_angstrom": 0.0, "contact_atoms": 42, "contact_atoms_over_3.6_angstrom_from_the_semiconductors": 40, "structure_from_the_learned_potential": {"lattice_angstrom": [[5.035, 0.0, 0.0], [0.0, 7.121, 0.0], [-1.846, -2.738, 35.036]], "species": ["Cu", "Cu", "Cu", "Cu", "Cu", "Cu", "Cu", "Cu", "Cu", "Cu", "Cu", "Cu", "H", "H", "H", "H", "H", "H", "H", "H", "C", "C", "C", "C", "C", "C", "C", "C", "C", "C", "C", "C", "C", "C", "C", "C", "C", "C", "C", "C", "C", "C", "C", "C", "C", "C", "C", "C", "C", "C", "C", "C", "C", "C", "C", "C", "C", "C", "C", "C", "C", "C", "C", "C", "C", "C", "C", "C", "C", "C", "C", "C", "C", "C", "C", "C", "C", "C", "C", "C", "C", "C", "C", "C", "C", "C", "C", "C", "C", "C", "C", "C", "C", "C", "C", "C", "C", "C", "C", "C", "C", "C", "C", "C", "C", "C", "C", "C", "C", "C", "C", "C", "C", "C", "C", "C", "C", "C", "C", "C", "C", "C", "C", "C", "C", "C", "C", "C", "C", "C", "C", "C", "H", "H", "H", "H", "H", "H", "H", "H", "Cu", "Cu", "Cu", "Cu", "Cu", "Cu", "Cu", "Cu", "Cu", "Cu", "Cu", "Cu", "Cu", "Cu", "Cu", "Cu", "Cu", "Cu", "Cu", "Cu", "Cu", "Cu", "Cu", "Cu", "Cu", "Cu", "Cu", "Cu", "Cu", "Cu"], "cartesian_positions_angstrom": [[0.764, 0.831, -13.822], [3.282, 0.831, -13.822], [3.292, 5.586, -13.822], [0.774, 5.586, -13.822], [3.278, 3.208, -13.691], [0.76, 3.208, -13.691], [2.019, 1.881, -11.944], [4.537, 1.881, -11.944], [2.025, 4.538, -11.945], [4.543, 4.538, -11.945], [3.266, 6.77, -11.671], [0.749, 6.77, -11.671], [2.522, 6.545, -9.068], [3.777, 1.468, -9.076], [5.035, 6.543, -9.068], [2.519, 2.988, -9.065], [1.251, 5.033, -9.071], [1.256, 1.465, -9.067], [5.04, 2.987, -9.076], [3.776, 5.029, -9.07], [3.776, 0.874, -8.156], [2.518, 0.02, -8.149], [2.52, 3.582, -8.146], [5.033, 0.018, -8.148], [5.038, 3.58, -8.156], [1.257, 0.87, -8.149], [3.78, 4.435, -8.15], [1.259, 4.434, -8.155], [2.515, 6.224, -6.926], [3.779, 1.783, -6.924], [1.257, 5.34, -6.922], [2.516, 2.662, -6.922], [5.035, 6.226, -6.922], [3.776, 5.343, -6.917], [1.255, 1.78, -6.92], [0.001, 2.67, -6.924], [3.777, 0.891, -5.666], [2.514, 3.556, -5.664], [2.522, -0.007, -5.665], [5.035, -0.003, -5.662], [1.262, 0.884, -5.663], [3.775, 4.446, -5.662], [1.256, 4.45, -5.662], [5.035, 3.554, -5.659], [2.517, 6.23, -4.405], [5.035, 6.23, -4.405], [1.258, 5.34, -4.406], [2.516, 2.669, -4.406], [1.259, 1.776, -4.409], [3.774, 1.778, -4.406], [5.035, 2.666, -4.402], [3.776, 5.339, -4.406], [0.0, 0.0, -3.147], [3.777, 4.451, -3.147], [0.0, 3.561, -3.147], [3.777, 0.89, -3.147], [2.518, 0.0, -3.147], [1.259, 4.451, -3.147], [2.518, 3.561, -3.147], [1.259, 0.89, -3.147], [1.259, 1.78, -1.888], [0.0, 6.231, -1.888], [1.259, 5.341, -1.888], [0.0, 2.67, -1.888], [3.777, 1.78, -1.888], [2.518, 6.231, -1.888], [3.777, 5.341, -1.888], [2.518, 2.67, -1.888], [2.518, 3.561, -0.629], [1.259, 0.89, -0.629], [2.518, 0.0, -0.629], [1.259, 4.451, -0.629], [0.0, 3.561, -0.629], [3.777, 0.89, -0.629], [0.0, 0.0, -0.629], [3.777, 4.451, -0.629], [3.777, 5.341, 0.629], [2.518, 2.67, 0.629], [3.777, 1.78, 0.629], [2.518, 6.231, 0.629], [1.259, 5.341, 0.629], [0.0, 2.67, 0.629], [1.259, 1.78, 0.629], [0.0, 6.231, 0.629], [0.0, 0.0, 1.888], [3.777, 4.451, 1.888], [0.0, 3.561, 1.888], [3.777, 0.89, 1.888], [2.518, 0.0, 1.888], [1.259, 4.451, 1.888], [2.518, 3.561, 1.888], [1.259, 0.89, 1.888], [1.259, 1.78, 3.147], [0.0, 6.231, 3.147], [1.259, 5.341, 3.147], [0.0, 2.67, 3.147], [3.777, 1.78, 3.147], [2.518, 6.231, 3.147], [3.777, 5.341, 3.147], [2.518, 2.67, 3.147], [2.519, 3.563, 4.405], [2.521, 0.002, 4.403], [1.26, 4.453, 4.406], [0.0, 3.562, 4.404], [1.261, 0.89, 4.406], [0.001, 0.002, 4.404], [3.777, 4.454, 4.406], [3.778, 0.893, 4.407], [2.516, 2.672, 5.66], [2.518, 6.234, 5.661], [1.262, 1.776, 5.665], [3.779, 5.345, 5.662], [0.004, 6.236, 5.662], [1.26, 5.34, 5.664], [3.779, 1.785, 5.663], [0.007, 2.672, 5.662], [3.774, 0.888, 6.918], [1.259, 0.886, 6.924], [3.78, 4.449, 6.918], [2.517, 0.001, 6.922], [0.003, 3.563, 6.921], [-0.002, 0.005, 6.923], [1.263, 4.445, 6.919], [2.522, 3.561, 6.922], [3.776, 1.8, 8.147], [3.778, 5.362, 8.147], [2.515, 2.65, 8.15], [1.258, 1.794, 8.155], [1.258, 5.355, 8.15], [2.517, 6.211, 8.15], [0.001, 2.652, 8.15], [0.002, 6.213, 8.15], [2.517, 3.242, 9.07], [3.777, 1.207, 9.067], [3.772, 4.775, 9.07], [1.256, 1.194, 9.069], [2.52, 6.805, 9.07], [1.256, 4.76, 9.068], [0.004, 6.809, 9.069], [0.002, 3.245, 9.07], [3.985, 6.405, 11.702], [1.468, 6.405, 11.702], [2.707, 1.515, 11.969], [0.19, 1.515, 11.969], [0.191, 4.17, 11.971], [2.708, 4.17, 11.971], [1.45, 2.843, 13.718], [3.967, 2.843, 13.718], [1.44, 5.22, 13.85], [3.958, 5.22, 13.85], [3.956, 0.466, 13.849], [1.439, 0.466, 13.849], [0.179, 6.405, 15.684], [0.184, 4.02, 15.663], [0.184, 1.666, 15.661], [2.697, 6.405, 15.684], [2.701, 4.02, 15.663], [2.702, 1.666, 15.661], [3.957, 5.217, 17.532], [3.96, 2.841, 17.526], [3.957, 0.472, 17.538], [1.439, 5.217, 17.532], [1.442, 2.841, 17.526], [1.439, 0.472, 17.538], [2.7, 4.029, 19.379], [2.701, 1.647, 19.402], [2.695, 6.414, 19.401], [0.182, 4.029, 19.379], [0.183, 1.647, 19.402], [0.177, 6.414, 19.401]]}, "structure_relaxed_in_r2scan": {"lattice_angstrom": [[5.035, 0.0, 0.0], [0.0, 7.121, 0.0], [-1.814, -2.758, 34.952]], "species": ["Cu", "Cu", "Cu", "Cu", "Cu", "Cu", "Cu", "Cu", "Cu", "Cu", "Cu", "Cu", "H", "H", "H", "H", "H", "H", "H", "H", "C", "C", "C", "C", "C", "C", "C", "C", "C", "C", "C", "C", "C", "C", "C", "C", "C", "C", "C", "C", "C", "C", "C", "C", "C", "C", "C", "C", "C", "C", "C", "C", "C", "C", "C", "C", "C", "C", "C", "C", "C", "C", "C", "C", "C", "C", "C", "C", "C", "C", "C", "C", "C", "C", "C", "C", "C", "C", "C", "C", "C", "C", "C", "C", "C", "C", "C", "C", "C", "C", "C", "C", "C", "C", "C", "C", "C", "C", "C", "C", "C", "C", "C", "C", "C", "C", "C", "C", "C", "C", "C", "C", "C", "C", "C", "C", "C", "C", "C", "C", "C", "C", "C", "C", "C", "C", "C", "C", "C", "C", "C", "C", "H", "H", "H", "H", "H", "H", "H", "H", "Cu", "Cu", "Cu", "Cu", "Cu", "Cu", "Cu", "Cu", "Cu", "Cu", "Cu", "Cu", "Cu", "Cu", "Cu", "Cu", "Cu", "Cu", "Cu", "Cu", "Cu", "Cu", "Cu", "Cu", "Cu", "Cu", "Cu", "Cu", "Cu", "Cu"], "cartesian_positions_angstrom": [[0.747, 0.842, -13.782], [3.265, 0.842, -13.782], [3.269, 5.6, -13.782], [0.751, 5.6, -13.782], [3.261, 3.223, -13.651], [0.744, 3.223, -13.651], [2.001, 1.894, -11.921], [4.519, 1.894, -11.921], [2.002, 4.549, -11.914], [4.519, 4.549, -11.914], [3.25, 6.778, -11.638], [0.732, 6.778, -11.638], [2.516, 6.55, -9.083], [3.777, 1.464, -9.079], [5.035, 6.552, -9.082], [2.519, 2.992, -9.081], [1.259, 5.021, -9.08], [1.259, 1.46, -9.081], [5.039, 2.994, -9.081], [3.777, 5.019, -9.08], [3.776, 0.873, -8.158], [2.518, 0.019, -8.158], [2.519, 3.578, -8.158], [5.035, 0.02, -8.157], [5.039, 3.581, -8.158], [1.259, 0.872, -8.159], [3.778, 4.43, -8.158], [1.262, 4.432, -8.158], [2.519, 6.226, -6.93], [3.778, 1.783, -6.928], [1.259, 5.345, -6.928], [2.518, 2.665, -6.928], [5.036, 6.227, -6.93], [3.777, 5.343, -6.928], [1.26, 1.782, -6.928], [0.001, 2.666, -6.929], [3.778, 0.89, -5.666], [2.517, 3.559, -5.666], [2.52, -0.002, -5.666], [5.036, -0.001, -5.666], [1.26, 0.889, -5.666], [3.776, 4.45, -5.667], [1.259, 4.452, -5.667], [5.036, 3.559, -5.667], [2.518, 6.231, -4.406], [5.034, 6.231, -4.407], [1.258, 5.341, -4.406], [2.517, 2.67, -4.407], [1.258, 1.778, -4.408], [3.776, 1.78, -4.407], [5.036, 2.67, -4.406], [3.776, 5.34, -4.408], [0.0, 0.0, -3.147], [3.777, 4.451, -3.147], [0.0, 3.561, -3.147], [3.777, 0.89, -3.147], [2.518, 0.0, -3.147], [1.259, 4.451, -3.147], [2.518, 3.561, -3.147], [1.259, 0.89, -3.147], [1.259, 1.78, -1.888], [0.0, 6.231, -1.888], [1.259, 5.341, -1.888], [0.0, 2.67, -1.888], [3.777, 1.78, -1.888], [2.518, 6.231, -1.888], [3.777, 5.341, -1.888], [2.518, 2.67, -1.888], [2.518, 3.561, -0.629], [1.259, 0.89, -0.629], [2.518, 0.0, -0.629], [1.259, 4.451, -0.629], [0.0, 3.561, -0.629], [3.777, 0.89, -0.629], [0.0, 0.0, -0.629], [3.777, 4.451, -0.629], [3.777, 5.341, 0.629], [2.518, 2.67, 0.629], [3.777, 1.78, 0.629], [2.518, 6.231, 0.629], [1.259, 5.341, 0.629], [0.0, 2.67, 0.629], [1.259, 1.78, 0.629], [0.0, 6.231, 0.629], [0.0, 0.0, 1.888], [3.777, 4.451, 1.888], [0.0, 3.561, 1.888], [3.777, 0.89, 1.888], [2.518, 0.0, 1.888], [1.259, 4.451, 1.888], [2.518, 3.561, 1.888], [1.259, 0.89, 1.888], [1.259, 1.78, 3.147], [0.0, 6.231, 3.147], [1.259, 5.341, 3.147], [0.0, 2.67, 3.147], [3.777, 1.78, 3.147], [2.518, 6.231, 3.147], [3.777, 5.341, 3.147], [2.518, 2.67, 3.147], [2.519, 3.56, 4.407], [2.517, 0.001, 4.407], [1.26, 4.452, 4.408], [0.001, 3.561, 4.408], [1.258, 0.891, 4.407], [-0.001, 0.001, 4.406], [3.777, 4.452, 4.407], [3.776, 0.892, 4.407], [2.518, 2.672, 5.668], [2.517, 6.232, 5.666], [1.259, 1.781, 5.666], [3.776, 5.34, 5.667], [-0.001, 6.232, 5.666], [1.258, 5.341, 5.666], [3.777, 1.781, 5.666], [-0.0, 2.672, 5.667], [3.775, 0.888, 6.928], [1.257, 0.888, 6.929], [3.777, 4.449, 6.929], [2.516, 0.005, 6.928], [-0.001, 3.564, 6.93], [-0.001, 0.005, 6.928], [1.259, 4.447, 6.929], [2.52, 3.565, 6.929], [3.776, 1.8, 8.159], [3.776, 5.36, 8.158], [2.517, 2.652, 8.16], [1.258, 1.798, 8.161], [1.259, 5.36, 8.158], [2.517, 6.212, 8.157], [-0.0, 2.651, 8.16], [-0.0, 6.212, 8.157], [2.518, 3.242, 9.082], [3.775, 1.208, 9.079], [3.776, 4.771, 9.08], [1.259, 1.208, 9.082], [2.518, 6.799, 9.081], [1.259, 4.774, 9.081], [-0.0, 6.798, 9.083], [0.002, 3.24, 9.082], [3.984, 6.41, 11.694], [1.467, 6.41, 11.694], [2.718, 1.518, 11.967], [0.2, 1.518, 11.967], [0.199, 4.173, 11.976], [2.717, 4.173, 11.976], [1.458, 2.844, 13.707], [3.976, 2.844, 13.707], [1.452, 5.224, 13.839], [3.97, 5.224, 13.839], [3.97, 0.467, 13.838], [1.452, 0.467, 13.838], [0.192, 6.405, 15.668], [0.195, 4.019, 15.641], [0.195, 1.667, 15.641], [2.71, 6.405, 15.668], [2.713, 4.019, 15.641], [2.713, 1.667, 15.641], [3.969, 5.215, 17.505], [3.972, 2.839, 17.498], [3.969, 0.471, 17.513], [1.451, 5.215, 17.505], [1.454, 2.839, 17.498], [1.451, 0.471, 17.513], [2.712, 4.026, 19.342], [2.711, 1.642, 19.369], [2.708, 6.411, 19.37], [0.194, 4.026, 19.342], [0.193, 1.642, 19.369], [0.19, 6.411, 19.37]]}}], "notes_on_the_results": {"notes": ["at hole barriers under 0.59 eV the Fermi level is inside r²SCAN's own valence band, whose holes may hold the barrier up"]}, "run_times": ["structure search with the learned potential PET-MAD, 3 runs (138 to 170 atoms): 628 to 1,414 s each on 16 vCPUs (AMD EPYC, Intel Xeon).", "r²SCAN relaxation in our DFT code, 3 runs (138 to 170 atoms): 269 to 365 s each on 16 vCPUs (AMD EPYC, Intel Xeon).", "r²SCAN single point in our DFT code, 3 runs (138 to 170 atoms): 213 to 647 s each on 16 vCPUs (AMD EPYC)."]}